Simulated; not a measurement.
{"formula": "YRhGa6", "space_group": "P4/mmm", "property": "relaxed structure and formation energy", "method": {"name": "r²SCAN", "program": "dft", "known_error": "On alloys and other crystals with few anions or none in our tests, it missed measured formation enthalpies by 0.05 eV per atom and volumes by 1.5% on average. Its competing phases and elements may have used any of our builds. Put on one zero, their energies agreed within 0.13 meV per atom in nine of ten, but about one magnetic run in fifty ended in another state."}, "notes": ["A learned potential took the relaxation's first steps, and DFT finished it. No distortion of lower symmetry was looked for, except any that an order of spins or orbitals brings, so the crystal may be unstable against one.", "The hull is built from a list of measured and predicted phases of these elements, in the same method. Most of those were relaxed by a learned potential and then loosely by DFT, which in a few left the potential's cell as it was.", "In our tests the cohesive energies of 22 transition metals missed by 0.4 eV per atom on average, and a compound carries its elements' errors in proportion.", "The states at the Fermi level are averaged over about 0.1 eV.", "A label such as Ga1 counts that element's sites, in the structure's order.", "The formation energy is relative to hcp Y (ferromagnetic in r²SCAN, unlike the real metal; the moments lower that metal by about 40 meV per Y atom), fcc Rh and α-Ga.", "Our list of phases has no other structure of this formula, so none was compared."], "values": {"formation_energy_eV_per_atom": -0.508, "energy_above_hull_meV_per_atom": 45, "cohesive_energy_eV_per_atom": 3.83, "band_gap_eV": 0.0, "states_at_fermi_level_per_eV_per_atom": 0.28, "unenhanced_sommerfeld_coefficient_mJ_per_K2_per_mol_of_atoms": 0.65, "density_g_per_cm3": 7.04, "volume_Å3_per_atom": 17.99, "magnetic_order": "none", "dimensions_of_bonding": 3, "is_polar": false, "nearest_neighbours_Å": {"Ga–Ga": 2.39, "Rh–Ga": 2.52, "Y–Ga": 3.19}, "neighbours": {"Y": "16 Ga (8 at 3.19 and 8 at 3.43 Å)", "Rh": "8 Ga at 2.52 Å [cube]", "Ga1": "5 Ga (1 at 2.39 and 4 at 2.59 Å) and 4 Y at 3.19 Å", "Ga2": "2 Rh at 2.52 Å, 7 Ga (2 at 2.59, 1 at 2.80 and 4 at 2.96 Å) and 2 Y at 3.43 Å"}, "lowest_mixture_of_other_formulas": [{"formula": "Y4Rh3Ga16", "space_group": "P4/mmm", "share_of_atoms": 0.719, "formation_energy_eV_per_atom": -0.686, "structure_is_by_analogy": true}, {"formula": "Rh4Ga21", "space_group": "Cmce", "share_of_atoms": 0.195, "formation_energy_eV_per_atom": -0.308, "structure_is_from": "the Materials Project"}, {"formula": "Ga", "share_of_atoms": 0.086}], "energy_above_that_mixture_meV_per_atom": 45}, "structure": {"cell": {"a": 4.181, "c": 8.233}, "sites": [["Y", "1a", 0, 0, 0], ["Rh", "1b", 0, 0, 0.5], ["Ga", "2h", 0.5, 0.5, 0.1449], ["Ga", "4i", 0, 0.5, 0.3297]], "relaxed_in": "r²SCAN", "before_relaxation": {"source": "a calculated one from the Alexandria database", "space_group": "P4/mmm", "cell": {"a": 4.173, "c": 8.51}, "sites": [["Y", "1a", 0, 0, 0], ["Rh", "1b", 0, 0, 0.5], ["Ga", "2h", 0.5, 0.5, 0.1416], ["Ga", "4i", 0, 0.5, 0.3275]]}}, "notes_on_the_results": {"notes": ["No moments survive from a start with parallel spins."]}, "run_times": {"relaxation_and_ground_state": ["The learned potential PET-MAD, first guess at the structure, which DFT may not use (8 atoms): 12 s on 4 vCPUs (AMD EPYC).", "r²SCAN single point, 4 runs (8 atoms): from 5 s (216 k-points, light settings) to 26 s (576 k-points) on 4 vCPUs, summing to 47 s.", "r²SCAN relaxation (8 atoms, 294 k-points, 6 steps): 16 s on 4 vCPUs (AMD EPYC).", "r²SCAN single point with band energies (8 atoms, 294 k-points, bands at 160 k-points): 14 s on 4 vCPUs (AMD EPYC).", "Together these used 5.9 vCPU-minutes."]}}